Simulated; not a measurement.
{"formula": "Tl2Y2Te3Se", "space_group": "P3m1", "property": "spin–orbit splittings at the band edges", "method": {"name": "r²SCAN with spin–orbit coupling", "program": "dft", "known_error": "In our tests on 11 semiconductors with no atom heavier than tellurium, r²SCAN's split-off energies were typically 5% under the measured ones (in Carrier and Wei, arXiv:cond-mat/0403409), while its gaps are usually too narrow, and its spin splittings have had only one test against measurement (Sakano et al., arXiv:1205.3005)."}, "notes": ["The bands, and so the gap, were made self-consistent with spin–orbit coupling, with no atom moved.", "The remaining notes are on the crystal's structure and ground state.", "Without spin–orbit coupling, a narrow gap in r²SCAN+rVV10 of a compound of Sb, Te, Hg or Tl can be too wide as well as too narrow.", "With spin–orbit coupling a gap in r²SCAN+rVV10 is usually too narrow, so it needn't be nearer the real one than the gap without."], "structure": {"cell": {"a": 4.323, "c": 16.154}, "sites": [["Tl", "1a", 0, 0, 0], ["Tl", "1b", "1/3", "2/3", 0.4872], ["Y", "1c", "2/3", "1/3", 0.231], ["Y", "1c", "2/3", "1/3", 0.7451], ["Te", "1a", 0, 0, 0.3436], ["Te", "1a", 0, 0, 0.6352], ["Te", "1b", "1/3", "2/3", 0.8565], ["Se", "1b", "1/3", "2/3", 0.1401]], "relaxed_in": "r²SCAN+rVV10", "starting_structure": "a calculated one from the Open Quantum Materials Database"}, "values": {"r²SCAN_gap_without_the_coupling_eV": 1.05, "r²SCAN_gap_with_the_coupling_eV": 0.8, "valence_top_at": "Γ", "conduction_bottom_at": "K", "valence_spin_splitting_meV": 0, "valence_spin_splitting_coefficient_α_eV_Å": 0.07, "conduction_spin_splitting_meV": 84}, "ground_state": {"method": "r²SCAN+rVV10", "program": "dft", "energy_above_hull_meV_per_atom": 15, "magnetic_order": "none"}, "notes_on_the_results": {"notes": ["Without the coupling, neither edge is a threefold level that lies clear of the other bands, so no split-off energy is given.", "Spins at the valence edge: the band's two branches lie within 1 meV of each other. Near Γ they part by 2αk, with a linear coefficient α of 0.07 eV Å across [0 0 1] and next to nothing along it. The spins circle round the point at right angles to k, in Rashba's pattern. Their component along any one axis makes up at most 50% of their squared length, with each direction of k weighted by its splitting squared. Rashba's pattern makes up 100% of the spins' squared length, with the same weights.", "Spins at the conduction edge: the band's two branches lie 84 meV apart, with their spins along [0 0 1]. The edge is a valley away from the k-points at which time reversal makes them meet, so it has no linear coefficient."]}, "run_times": {"this_property": ["r²SCAN single point, 2 runs (8 atoms): 6 s (36 k-points) and 11 s (225 k-points) on 4 vCPUs (Intel Xeon).", "r²SCAN single point with band energies, 2 runs (8 atoms, 36 k-points): 16 s (bands at 32 k-points) and 20 s (bands at 51 k-points) on 4 vCPUs (Intel Xeon).", "r²SCAN+SOC single point with band energies (8 atoms, 36 k-points, with a search for the band edges over many further k-points): 17 s on 16 vCPUs (Intel Xeon).", "Together these used 8.1 vCPU-minutes."]}}